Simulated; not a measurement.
{"material": "amorphous Ta₀.₈Y₀.₂O₂.₃ on monolayer WS₂", "family": "amorphous insulators on monolayer channels", "design": {"channel": "WS2", "host": "Ta", "guest": "Y", "share": 0.2, "nitrogen": 0}, "what": "one cell of amorphous Ta₀.₈Y₀.₂O₂.₃", "formula": "Ta24Y6O69", "method": "Quenched from the melt with the learned potential PET-MAD, which also gave the vibrations, and relaxed with its cell in r²SCAN (our DFT code). The gap with vibrations is from one snapshot, so its difference from the gap at rest is noisy. A gap is at Γ. It passes over one filled level for every 20 anions, and up to as many empty ones that are spread over fewer than ten atoms. The optical permittivity is from r²SCAN in VASP.", "check_against_measurements": {"summary": "This method failed its check, against 20 barriers for holes by photoemission on MoS₂ and WS₂ of one or more layers. A change of insulator was 1.31 eV off (root mean square), where 0.5 was allowed and predicting no change gives 1.28. The values were 1.0 eV off, and the worst, one each of TiO₂ and ZnO, 2.5 eV. Three changes of channel on silica were 0.95 eV off, against 0.57. Six conduction edges by internal photoemission were from 0.4 eV too low to 1.4 eV too high. These figures are from before hydrogen was tethered to the anions in the melt. The channel's gap, which the barrier for electrons subtracts, is unchecked, as are the density, the permittivity and the bonds.", "properties": {}}, "caveats": ["By our own rule, a cell is partly crystallised if its cations' strongest Bragg peak is over half a perfect crystal's. Glassy ones have 0.15 to 0.4 of it, and some lie between.", "The hybrid's gaps of these glasses can miss those of real films by about 2 eV either way. Silica's is 9.9 eV against a measured 8.9 (Afanas'ev and Stesmans, 2000)."], "quench_ps": 13.8, "partly_crystallised": false, "density_g_cm3": 6.977, "optical_permittivity_zz": 4.049, "gap_ev": {"r2scan": 3.865, "hse06": 4.928, "dielectric_dependent_pbe0": 5.667, "dielectric_dependent_pbe0_with_vibrations": 5.478}, "cations": {"Ta": {"anions_around": 5.5, "median_bond_angstrom": 1.955}, "Y": {"anions_around": 6.833, "median_bond_angstrom": 2.328}}, "largest_force_left_ev_angstrom": 0.531, "structure_from_learned_potential": {"lattice_angstrom": [[11.459, 0.0, 0.0], [0.0, 11.459, 0.0], [0.0, 0.0, 11.459]], "sites_fractional": [["Ta", 0.404, 0.8583, 0.3826], ["Ta", 0.4949, 0.5516, 0.4043], ["Ta", 0.0298, 0.0169, 0.1756], ["Y", 0.6241, 0.9285, 0.5844], ["Y", 0.5268, 0.0621, 0.0227], ["O", 0.3772, 0.9305, 0.9722], ["O", 0.9875, 0.7002, 0.6262], ["Ta", 0.2933, 0.202, 0.2189], ["O", 0.9453, 0.1367, 0.5608], ["O", 0.4121, 0.835, 0.5762], ["O", 0.9073, 0.293, 0.0263], ["O", 0.1112, 0.7184, 0.0914], ["O", 0.8923, 0.0709, 0.094], ["Ta", 0.2141, 0.4522, 0.286], ["O", 0.2116, 0.9106, 0.7858], ["O", 0.6073, 0.0429, 0.1901], ["O", 0.4838, 0.0644, 0.6817], ["O", 0.2673, 0.6001, 0.2329], ["O", 0.5766, 0.8622, 0.0325], ["O", 0.4386, 0.3044, 0.5555], ["O", 0.8708, 0.6203, 0.3827], ["O", 0.9059, 0.4897, 0.5711], ["Ta", 0.7098, 0.6562, 0.7967], ["O", 0.0316, 0.0433, 0.3612], ["Ta", 0.9235, 0.397, 0.1485], ["O", 0.2808, 0.1261, 0.8514], ["Y", 0.306, 0.0012, 0.6315], ["Ta", 0.2368, 0.9922, 0.9239], ["O", 0.4849, 0.7143, 0.3859], ["O", 0.3788, 0.559, 0.7932], ["O", 0.8293, 0.1825, 0.8227], ["O", 0.7675, 0.8534, 0.4749], ["O", 0.2166, 0.7071, 0.6587], ["O", 0.044, 0.1576, 0.7917], ["O", 0.8574, 0.6579, 0.8579], ["Y", 0.6011, 0.3953, 0.1426], ["Ta", 0.9936, 0.6028, 0.4899], ["O", 0.7537, 0.0307, 0.6714], ["O", 0.4501, 0.5937, 0.5765], ["O", 0.3755, 0.8644, 0.2206], ["Ta", 0.8946, 0.1771, 0.3988], ["O", 0.1241, 0.5169, 0.4404], ["O", 0.6389, 0.4863, 0.4672], ["O", 0.7672, 0.0964, 0.3521], ["Ta", 0.474, 0.7644, 0.9608], ["Ta", 0.5824, 0.1247, 0.3348], ["Ta", 0.8374, 0.7876, 0.3497], ["O", 0.9063, 0.9053, 0.2465], ["Ta", 0.0764, 0.8053, 0.7139], ["O", 0.3501, 0.7124, 0.0521], ["O", 0.534, 0.9544, 0.4038], ["Ta", 0.1731, 0.2498, 0.7708], ["O", 0.0762, 0.7316, 0.8593], ["O", 0.4801, 0.2994, 0.7882], ["O", 0.0688, 0.4536, 0.218], ["O", 0.2831, 0.9783, 0.4358], ["O", 0.3633, 0.1454, 0.0847], ["Y", 0.7509, 0.911, 0.1188], ["Ta", 0.7502, 0.423, 0.5656], ["O", 0.4759, 0.4371, 0.0025], ["O", 0.7781, 0.4409, 0.1882], ["O", 0.1256, 0.9112, 0.5767], ["O", 0.7191, 0.7704, 0.2468], ["O", 0.7119, 0.0263, 0.9623], ["O", 0.9469, 0.5351, 0.0473], ["Ta", 0.9776, 0.6848, 0.9885], ["O", 0.7078, 0.5279, 0.6984], ["Ta", 0.1272, 0.9035, 0.4097], ["O", 0.018, 0.7738, 0.4153], ["O", 0.9657, 0.9288, 0.7433], ["O", 0.1441, 0.381, 0.683], ["O", 0.1415, 0.1399, 0.1867], ["O", 0.94, 0.2625, 0.2664], ["O", 0.5932, 0.6509, 0.9176], ["O", 0.8181, 0.3083, 0.4626], ["O", 0.241, 0.7731, 0.3695], ["O", 0.6555, 0.2396, 0.0214], ["O", 0.2055, 0.2948, 0.3606], ["Ta", 0.5386, 0.2181, 0.6403], ["Ta", 0.2446, 0.7525, 0.1843], ["Ta", 0.3976, 0.4146, 0.869], ["O", 0.2498, 0.3474, 0.8923], ["O", 0.3495, 0.4724, 0.4053], ["O", 0.1067, 0.9834, 0.0232], ["O", 0.2428, 0.184, 0.6344], ["O", 0.6032, 0.1397, 0.5041], ["O", 0.8826, 0.7987, 0.0381], ["O", 0.5979, 0.2742, 0.2854], ["Ta", 0.9005, 0.0788, 0.7071], ["Ta", 0.3756, 0.6937, 0.676], ["O", 0.4096, 0.1448, 0.3195], ["Ta", 0.7954, 0.1678, 0.9798], ["O", 0.3067, 0.3622, 0.1771], ["Y", 0.2561, 0.3533, 0.5325], ["O", 0.6732, 0.7817, 0.7081], ["O", 0.6841, 0.3035, 0.6553], ["O", 0.1402, 0.896, 0.2283], ["O", 0.4356, 0.7894, 0.8025], ["O", 0.5287, 0.5279, 0.2518]]}, "structure_after_r2scan": {"lattice_angstrom": [[11.27, 0.464, -0.057], [0.464, 10.69, 0.189], [-0.057, 0.189, 11.838]], "sites_fractional": [["Ta", 0.3989, 0.8819, 0.3784], ["Ta", 0.4952, 0.557, 0.372], ["Ta", 0.0106, 0.0117, 0.212], ["Y", 0.6124, 0.9023, 0.6127], ["Y", 0.5381, 0.0932, 0.0078], ["O", 0.4122, 0.9637, 0.9015], ["O", 0.028, 0.6936, 0.652], ["Ta", 0.2722, 0.2025, 0.2105], ["O", 0.9279, 0.1158, 0.5492], ["O", 0.424, 0.8309, 0.5764], ["O", 0.9345, 0.2497, 0.023], ["O", 0.0997, 0.7004, 0.0791], ["O", 0.9037, 0.0193, 0.0876], ["Ta", 0.2013, 0.4656, 0.2843], ["O", 0.2087, 0.9401, 0.795], ["O", 0.6187, 0.0476, 0.1945], ["O", 0.4801, 0.0593, 0.6593], ["O", 0.256, 0.6237, 0.2317], ["O", 0.561, 0.864, 0.049], ["O", 0.4366, 0.3395, 0.6603], ["O", 0.8669, 0.5969, 0.4599], ["O", 0.9116, 0.4695, 0.6291], ["Ta", 0.7097, 0.663, 0.8019], ["O", 0.0253, 0.0413, 0.3745], ["Ta", 0.9375, 0.3687, 0.1361], ["O", 0.1658, 0.1667, 0.8741], ["Y", 0.3009, 0.0012, 0.628], ["Ta", 0.2545, 0.0313, 0.9432], ["O", 0.4957, 0.7274, 0.3911], ["O", 0.4528, 0.5432, 0.7811], ["O", 0.81, 0.1827, 0.8307], ["O", 0.7593, 0.8486, 0.4998], ["O", 0.2503, 0.7158, 0.7116], ["O", 0.9916, 0.2326, 0.7205], ["O", 0.8577, 0.605, 0.8583], ["Y", 0.6007, 0.4222, 0.1154], ["Ta", 0.0197, 0.5689, 0.5498], ["O", 0.7117, 0.0779, 0.6533], ["O", 0.4023, 0.5667, 0.5479], ["O", 0.3533, 0.8633, 0.2262], ["Ta", 0.8807, 0.1799, 0.4026], ["O", 0.1401, 0.5126, 0.4374], ["O", 0.6369, 0.4938, 0.4437], ["O", 0.738, 0.1151, 0.3867], ["Ta", 0.4854, 0.7833, 0.9419], ["Ta", 0.5719, 0.1358, 0.3248], ["Ta", 0.8367, 0.7688, 0.3872], ["O", 0.8859, 0.9017, 0.2776], ["Ta", 0.0955, 0.8267, 0.7404], ["O", 0.35, 0.7317, 0.0162], ["O", 0.5312, 0.9719, 0.4199], ["Ta", 0.1408, 0.2882, 0.742], ["O", 0.0489, 0.7487, 0.8714], ["O", 0.5274, 0.221, 0.828], ["O", 0.0421, 0.4455, 0.2414], ["O", 0.2693, 0.9968, 0.4392], ["O", 0.3358, 0.1286, 0.0543], ["Y", 0.7428, 0.8797, 0.1384], ["Ta", 0.76, 0.457, 0.5574], ["O", 0.4668, 0.3929, 0.9863], ["O", 0.7912, 0.445, 0.1448], ["O", 0.1239, 0.9093, 0.5874], ["O", 0.7271, 0.7387, 0.2806], ["O", 0.7156, 0.0059, 0.9717], ["O", 0.0029, 0.4791, 0.0229], ["Ta", 0.9702, 0.6499, 0.9832], ["O", 0.6865, 0.5867, 0.6608], ["Ta", 0.1298, 0.8777, 0.4308], ["O", 0.0185, 0.751, 0.4367], ["O", 0.9571, 0.9548, 0.7465], ["O", 0.1363, 0.4398, 0.6427], ["O", 0.134, 0.1242, 0.18], ["O", 0.9234, 0.2116, 0.2446], ["O", 0.6131, 0.6481, 0.9389], ["O", 0.845, 0.3416, 0.4463], ["O", 0.263, 0.7681, 0.4219], ["O", 0.6752, 0.2404, 0.0344], ["O", 0.2207, 0.2842, 0.3496], ["Ta", 0.5616, 0.2088, 0.6419], ["Ta", 0.2346, 0.7701, 0.1371], ["Ta", 0.4275, 0.378, 0.8368], ["O", 0.2642, 0.3677, 0.8327], ["O", 0.3654, 0.45, 0.3657], ["O", 0.1751, 0.9317, 0.0412], ["O", 0.2331, 0.2034, 0.6372], ["O", 0.5326, 0.2152, 0.4863], ["O", 0.8519, 0.731, 0.0578], ["O", 0.5674, 0.2931, 0.2568], ["Ta", 0.8746, 0.1037, 0.6985], ["Ta", 0.4026, 0.675, 0.6678], ["O", 0.4028, 0.1156, 0.2816], ["Ta", 0.806, 0.146, 0.9838], ["O", 0.2666, 0.3695, 0.155], ["Y", 0.2987, 0.381, 0.5284], ["O", 0.7317, 0.8207, 0.759], ["O", 0.6977, 0.3248, 0.6363], ["O", 0.1215, 0.8701, 0.2482], ["O", 0.5088, 0.7731, 0.7718], ["O", 0.5244, 0.5636, 0.2222]]}, "run_times": ["r²SCAN and HSE06 on the channel in our DFT code, 2 runs (3 to 12 atoms): 22 to 28 s each on 16 vCPUs (AMD EPYC, Intel Xeon).", "melt, quench and vibrations of the glass with PET-MAD, 6 runs (99 atoms): 1,159 to 2,492 s each on 4 vCPUs (AMD EPYC, Intel Xeon).", "r²SCAN relaxation of the glass in our DFT code, 6 runs (99 atoms): 208 to 518 s each on 16 vCPUs (AMD EPYC, Intel Xeon).", "levels of the glass in our DFT code, once with HSE06 and twice with dielectric-dependent PBE0, 6 runs (99 atoms): 199 to 825 s each on 16 vCPUs (AMD EPYC, Intel Xeon).", "melt and quench of the film with PET-MAD, 16 runs (124 atoms): 1,203 to 2,579 s each on 4 vCPUs (AMD EPYC, Intel Xeon).", "relaxation of the sheet on the film with PET-MAD and D3, 16 runs (160 atoms): 367 to 577 s each on 4 vCPUs (AMD EPYC, Intel Xeon).", "r²SCAN+rVV10 relaxation of the stack in our DFT code, 16 runs (160 atoms): 64 to 126 s each on 16 vCPUs (AMD EPYC, Intel Xeon)."]}